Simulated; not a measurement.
{"formula": "Ba3PbZr2O9", "space_group": "P-3m1", "property": "effective masses", "method": {"name": "r²SCAN without spin–orbit coupling or phonons, as the bare bands' conductivity masses, averaged over each edge's carriers at 300 K", "program": "The DFT code and BoltzTraP2 26.3.1", "known_error": "In our tests against HSE06 with spin–orbit coupling, r²SCAN's mean masses were 8% off for the electrons of 12 semiconductors and 13% off for the holes of nine, which were mostly too light."}, "notes": ["A carrier's mass is the harmonic mean over directions.", "The distance to the next band is the least at one k-point, among the states within 0.1 eV of the edge.", "Spin–orbit coupling on its heavy atoms can change the masses markedly.", "The remaining notes are on the crystal's structure and ground state.", "The gap in r²SCAN is typically 20 to 30% too narrow, by our tests."], "structure": {"cell": {"a": 5.98, "c": 7.326}, "sites": [["Ba", "1a", 0, 0, 0], ["Ba", "2d", "1/3", "2/3", 0.3355], ["Pb", "1b", 0, 0, 0.5], ["Zr", "2d", "1/3", "2/3", 0.8367], ["O", "3e", 0.5, 0, 0], ["O", "6i", 0.1695, 0.8305, 0.6709]], "relaxed_in": "r²SCAN", "starting_structure": "a calculated one from the Alexandria database"}, "values": {"electron_mass_mₑ": 0.75, "electron_masses_by_direction_mₑ": {"in the ab plane": 0.74, "along c": 0.77}, "electron_density_of_states_mass_mₑ": 1.1, "effective_density_of_conduction_states_at_300_K_per_cm3": 2.9e+19, "conduction_bottom_at": "K", "distance_to_the_next_conduction_band_eV": 1.79, "hole_mass_mₑ": 2.1, "hole_masses_by_direction_mₑ": {"in the ab plane": 2.1, "along c": 2.1}, "hole_density_of_states_mass_mₑ": 6.8, "effective_density_of_valence_states_at_300_K_per_cm3": 4.5e+20, "valence_top_at": "A", "distance_to_the_next_valence_band_eV": 0.0}, "ground_state": {"method": "r²SCAN", "program": "dft", "energy_above_hull_meV_per_atom": 0, "magnetic_order": "none"}, "notes_on_the_results": {"notes": ["Three bands meet at the valence top, to within 5 meV."]}, "run_times": {"this_property": ["r²SCAN single point with band energies, 2 runs (15 atoms, 4×4×4 k-mesh): 10 s (bands at 18 k-points) and 14 s (bands at 38 k-points) on 4 vCPUs (Intel Xeon).", "r²SCAN single point with band energies, 4 runs (15 atoms, 4×4×4 k-mesh): from 13 s (bands at 254 k-points) to 25 s (bands at 320 k-points) on 16 vCPUs (Intel Xeon), summing to 71 s.", "BoltzTraP2, band interpolation and Boltzmann transport (15 atoms, 10 bands, 503 irreducible k-points): 22 s on 4 vCPUs (Intel Xeon).", "Together these used 22 vCPU-minutes."]}}